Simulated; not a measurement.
{"formula": "Li2FeF5", "space_group": "C2/c", "property": "pair of antisites", "of": {"defect": "Fe and Li on each other's sites", "charge": 0}, "method": {"name": "r²SCAN+U (U = 2.5 eV on Fe) supercell, relaxed in a fixed cell", "program": "dft", "known_error": "It wasn't checked against measurement; in our tests larger cells changed it by up to 0.52 eV, and may change it by more where the two atoms aren't neighbours or leave their sites."}, "notes": ["Two nearby atoms of unlike elements, from among Fe and Li, were exchanged in an antiferromagnetic supercell of 128 atoms that repeats every 10.1 Å, and all atoms were relaxed in the fixed cell.", "Only the neutral defect was calculated, though in a crystal with a gap a charged one may cost less.", "The remaining notes are on the crystal's structure and ground state.", "In our tests on five chlorides and bromides, the gap in r²SCAN with a U was up to 1.5 eV too narrow. We have tested no fluoride, whose gap may be several eV too narrow.", "r²SCAN+U can choose the wrong magnetic order, or give one to a crystal that really has none."], "caution": "Some of these results are doubtful; see the notes after them.", "structure": {"cell": {"a": 9.975, "b": 5.054, "c": 7.14, "beta": 111.65}, "sites": [["Li", "8f", 0.1362, 0.4818, 0.2304], ["Fe", "4a", 0, 0, 0], ["F", "4e", 0, 0.819, 0.25], ["F", "8f", 0.0821, 0.3247, 0.4508], ["F", "8f", 0.185, 0.1471, 0.1481]], "relaxed_in": "r²SCAN+U (U = 2.5 eV on Fe)", "starting_structure": "a calculated one from the Materials Project"}, "values": {"energy_to_exchange_two_nearby_atoms_eV": 1.2}, "ground_state": {"method": "r²SCAN+U", "program": "dft", "energy_above_hull_meV_per_atom": 8, "magnetic_order": "antiferromagnetic"}, "notes_on_the_results": {"notes": ["The cheapest pair is Fe–Li (2.97 Å), whose exchange takes 1.20 eV.", "The mean distance to the atoms that were nearest to each site goes from 1.95 to 2.05 Å with Li on Fe's site (6 F, which end at 1.81 to 2.23 Å) and from 1.93 to 1.91 Å with Fe on Li's site (3 F). The only distance that shortens by 0.4 Å or more, to under 3.6 Å, is Li–Li, from 2.97 to 2.53 Å.", "The exchanged atoms' moments: Fe +4.0 μB, against +4.1 on its own site. Each is counted in a sphere whose size follows the atom's shortest bond, so part of a change can come from that. The crystal's gap in r²SCAN+U is 3.63 eV, and the swap leaves 2.0 electrons in it, about 0.4 eV above the valence band, and 3.0 empty states in it, about 3.2 eV above the valence band. Further empty levels lie down to about 0.2 eV under the conduction band, and further filled levels lie up to about 0.1 eV above the valence band.", "With a U, electrons can settle in several states. Those beside the swap weren't fully searched, and no start moved an electron between atoms, so a lower state may have been missed.", "A learned potential (PET-OMat) gave DFT its first guesses, and found no other low minimum by pushing the atoms around this pair, leaving aside any in which it goes back. Also relaxed: Fe–Li (3.12 Å), 0.33 eV higher."]}, "run_times": {"this_property": ["The learned potential PET-OMat, relaxations of a supercell with an antisite pair (128 atoms, 2 defect positions): 77 s on 16 vCPUs (AMD EPYC).", "r²SCAN+U relaxation in a fixed cell, 3 runs (128 atoms, 6 k-points, spin-polarised): from 64 s (6 steps) to 3.7 min (4 steps) on 16 vCPUs, summing to 5.9 min.", "r²SCAN+U single point, 5 runs (spin-polarised): from 7 s (32 atoms, 24 k-points) to 4.9 min (128 atoms, 15 k-points) on 16 vCPUs (Intel Xeon), summing to 7.9 min.", "Together these used 4.0 vCPU-hours.", "Its runs, timed or not, include those on the perfect crystal."]}}